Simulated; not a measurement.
{"material": "amorphous Nb₀.₈Y₀.₂O₂.₃ on Si", "family": "amorphous insulators on silicon, germanium and other cubic channels", "design": {"channel": "Si", "host": "Nb", "guest": "Y", "share": 0.2, "nitrogen": 0}, "what": "one periodic stack of amorphous Nb₀.₈Y₀.₂O₂.₃ and Si(001), with two interfaces", "formula": "Nb27Y7O94Si88", "method": "A stack is periodic, with two abrupt interfaces on Si(001), and has no native oxide, interlayer, hydrogen or fixed charge. The insulator has just enough extra anions to take the electrons of the faces' cut bonds. The insulator was melted and quenched between the faces by the learned potential PET-MAD, with every mass set to 25 u, under restraints that keep the channel whole, its back bonds free of anions, the anions apart and the film unpolarised. Then r²SCAN relaxed it for up to about eight steps at one k-point, with the channel's inner planes held, and lined up the two sides by the potentials at their atoms. The insulator's edges are medians over 6 cells of the glass alone, which PET-MAD quenched and r²SCAN relaxed. They are from PBE0 with 1/ε∞ of exact exchange, in one snapshot of PET-MAD's zero-point and 300 K vibrations. The channel's edges are HSE06's at r²SCAN's lattice, with the valence edge raised as spin–orbit coupling raises r²SCAN's. The code is our DFT code, but for the channel's lattice and spin–orbit shift and the glass's ε∞, which are VASP's.", "check_against_measurements": {"summary": "This method failed its check, against internal photoemission from one group on 12 channels and photoemission from seven groups on silicon. Between channels, a change in the insulator's conduction edge over the channel's valence edge was 0.68 eV off (root mean square), where 0.5 was allowed and predicting no change gives 0.70. A change of insulator was 0.69 eV off for electrons, against 0.64, and 0.87 for holes, against 0.92. Without silica, both were about twice as far off as predicting no change. Against internal photoemission, the conduction edges of insulators other than silica lay 0.5 eV too low on silicon, on average, and 0.5 eV too high on germanium. Barriers for holes were 0.7 eV too high on average, and Al₂O₃'s and HfO₂'s on silicon 0.9 to 2.3 eV too high. Nine of the alloy channels weren't compared, SiGe among them. The channel's gap, which the barrier for electrons subtracts, is unchecked, as are the density, the permittivity and the bonds.", "properties": {}}, "caveats": ["The potential feels no long-range field, and it sets where the ions near the interface end up, and so the interface's dipole. Melting eight pairs again in r²SCAN moved their mean barriers by up to 0.7 eV, and the standard errors leave that out.", "A stack has a gap if r²SCAN gives it over 0.3 eV at its one k-point. The others are averaged in, and the mean is unsound if they are the majority.", "By our own rule, a cell is partly crystallised if its cations' strongest Bragg peak is over half a perfect crystal's. Glassy ones have 0.15 to 0.4 of it, and some lie between.", "The hybrid's gaps of these glasses can miss those of real films by about 2 eV either way. Silica's is 9.9 eV against a measured 8.9 (Afanas'ev and Stesmans, 2000)."], "this_stack": {"electron_barrier_ev": null, "hole_barrier_ev": null, "r2scan_gap_at_one_k_point_ev": 0.09}, "mean_of_all_stacks": {"electron_barrier_ev": null, "hole_barrier_ev": null, "percent_with_a_gap": 30.0}, "partly_crystallised": false, "strongest_bragg_peak_of_the_cations": 0.253, "mean_atom_of_the_channel_faces": {"bonds_to_insulator_anions": 2.062, "bonds_to_insulator_cations": 0.0, "bonds_along_the_face": 0.0, "share_with_under_four_bonds": 0.0}, "largest_force_left_ev_angstrom": 0.172, "quench_ps": 13.8, "structure_from_learned_potential": {"lattice_angstrom": [[10.88, 0.0, 0.0], [0.0, 10.88, 0.0], [0.0, 0.0, 37.424]], "sites_fractional": [["Si", 0.0272, 0.0194, 0.367], ["Si", 0.2333, 0.223, 0.3626], ["Si", 0.9669, 0.4873, 0.3699], ["Si", 0.2641, 0.782, 0.3683], ["Si", 0.4704, 0.9861, 0.3628], ["Si", 0.761, 0.2799, 0.366], ["Si", 0.526, 0.5135, 0.3655], ["Si", 0.7321, 0.7201, 0.3695], ["Si", 0.1194, 0.3796, 0.3323], ["Si", 0.3688, 0.1207, 0.3232], ["Si", 0.1271, 0.8793, 0.327], ["Si", 0.3722, 0.6271, 0.3327], ["Si", 0.6283, 0.3803, 0.3252], ["Si", 0.874, 0.1266, 0.3321], ["Si", 0.6264, 0.8718, 0.332], ["Si", 0.8694, 0.6219, 0.3278], ["Si", 0.9988, 0.2512, 0.2933], ["Si", 0.2463, 0.9965, 0.2883], ["Si", 0.9988, 0.7494, 0.2924], ["Si", 0.2487, 0.5009, 0.2942], ["Si", 0.5004, 0.2508, 0.2907], ["Si", 0.7499, 0.9997, 0.294], ["Si", 0.4993, 0.7492, 0.2934], ["Si", 0.7519, 0.5022, 0.2892], ["Si", 0.125, 0.125, 0.2544], ["Si", 0.375, 0.375, 0.2544], ["Si", 0.125, 0.625, 0.2544], ["Si", 0.375, 0.875, 0.2544], ["Si", 0.625, 0.125, 0.2544], ["Si", 0.875, 0.375, 0.2544], ["Si", 0.625, 0.625, 0.2544], ["Si", 0.875, 0.875, 0.2544], ["Si", 0.0, 0.0, 0.218], ["Si", 0.25, 0.25, 0.218], ["Si", 0.0, 0.5, 0.218], ["Si", 0.25, 0.75, 0.218], ["Si", 0.5, 0.0, 0.218], ["Si", 0.75, 0.25, 0.218], ["Si", 0.5, 0.5, 0.218], ["Si", 0.75, 0.75, 0.218], ["Si", 0.125, 0.375, 0.1817], ["Si", 0.375, 0.125, 0.1817], ["Si", 0.125, 0.875, 0.1817], ["Si", 0.375, 0.625, 0.1817], ["Si", 0.625, 0.375, 0.1817], ["Si", 0.875, 0.125, 0.1817], ["Si", 0.625, 0.875, 0.1817], ["Si", 0.875, 0.625, 0.1817], ["Si", 0.0, 0.25, 0.1454], ["Si", 0.25, 0.0, 0.1454], ["Si", 0.0, 0.75, 0.1454], ["Si", 0.25, 0.5, 0.1454], ["Si", 0.5, 0.25, 0.1454], ["Si", 0.75, 0.0, 0.1454], ["Si", 0.5, 0.75, 0.1454], ["Si", 0.75, 0.5, 0.1454], ["Si", 0.125, 0.125, 0.109], ["Si", 0.375, 0.375, 0.109], ["Si", 0.125, 0.625, 0.109], ["Si", 0.375, 0.875, 0.109], ["Si", 0.625, 0.125, 0.109], ["Si", 0.875, 0.375, 0.109], ["Si", 0.625, 0.625, 0.109], ["Si", 0.875, 0.875, 0.109], ["Si", 0.9993, 0.9996, 0.0736], ["Si", 0.2505, 0.2462, 0.0733], ["Si", 0.0025, 0.4973, 0.0727], ["Si", 0.2528, 0.743, 0.0721], ["Si", 0.502, 0.9982, 0.0726], ["Si", 0.7521, 0.2474, 0.0727], ["Si", 0.4959, 0.505, 0.0726], ["Si", 0.7522, 0.7447, 0.0725], ["Si", 0.1232, 0.3677, 0.0368], ["Si", 0.3638, 0.1113, 0.0374], ["Si", 0.1181, 0.8653, 0.0398], ["Si", 0.374, 0.6217, 0.0317], ["Si", 0.6226, 0.3751, 0.04], ["Si", 0.874, 0.1194, 0.036], ["Si", 0.6219, 0.8653, 0.0367], ["Si", 0.8787, 0.6182, 0.0364], ["Si", 0.0245, 0.2178, 0.0009], ["Si", 0.2378, 0.9744, 0.9999], ["Si", 0.9886, 0.7583, 0.9997], ["Si", 0.2704, 0.459, 0.9993], ["Si", 0.48, 0.2593, 0.0078], ["Si", 0.7746, 0.9624, 0.0031], ["Si", 0.4712, 0.7818, 0.9968], ["Si", 0.7395, 0.5016, 0.0025], ["O", 0.4011, 0.9252, 0.8185], ["O", 0.8234, 0.5366, 0.7381], ["O", 0.3573, 0.0942, 0.9417], ["O", 0.7176, 0.2764, 0.668], ["O", 0.9451, 0.0375, 0.9165], ["O", 0.8303, 0.1582, 0.6058], ["Nb", 0.1688, 0.4314, 0.9107], ["O", 0.7306, 0.0782, 0.74], ["O", 0.1551, 0.3275, 0.779], ["Nb", 0.0006, 0.1626, 0.7265], ["Nb", 0.5457, 0.3519, 0.6822], ["O", 0.1515, 0.5466, 0.7401], ["Nb", 0.7846, 0.9901, 0.9158], ["O", 0.8068, 0.7588, 0.4037], ["O", 0.1453, 0.3994, 0.8542], ["O", 0.0036, 0.5651, 0.4038], ["Nb", 0.2978, 0.2992, 0.7422], ["O", 0.5053, 0.62, 0.8893], ["O", 0.5875, 0.6125, 0.7654], ["O", 0.4968, 0.2733, 0.9], ["Nb", 0.8377, 0.475, 0.8556], ["O", 0.7218, 0.7973, 0.7479], ["O", 0.208, 0.4693, 0.9592], ["Nb", 0.2688, 0.6116, 0.7699], ["O", 0.0298, 0.8383, 0.4795], ["O", 0.6495, 0.2766, 0.5639], ["O", 0.7408, 0.2036, 0.7985], ["O", 0.7486, 0.0491, 0.8593], ["O", 0.6869, 0.9662, 0.6684], ["Nb", 0.3676, 0.637, 0.8645], ["O", 0.05, 0.7117, 0.9633], ["O", 0.5012, 0.0786, 0.3964], ["O", 0.8098, 0.4052, 0.9751], ["O", 0.1294, 0.1267, 0.3772], ["O", 0.3788, 0.347, 0.6992], ["Nb", 0.8857, 0.8629, 0.7586], ["O", 0.0016, 0.4235, 0.9098], ["O", 0.1565, 0.6401, 0.8086], ["O", 0.4139, 0.6392, 0.8146], ["O", 0.2441, 0.1667, 0.8357], ["O", 0.2144, 0.0589, 0.4903], ["Y", 0.5245, 0.4564, 0.8031], ["O", 0.6693, 0.2489, 0.4], ["Nb", 0.8576, 0.0104, 0.5823], ["Nb", 0.4941, 0.2477, 0.4117], ["O", 0.7834, 0.5016, 0.9039], ["O", 0.384, 0.4337, 0.8524], ["O", 0.9008, 0.1254, 0.6864], ["Nb", 0.5939, 0.1747, 0.7657], ["O", 0.867, 0.3765, 0.3796], ["O", 0.8709, 0.8792, 0.6169], ["O", 0.9389, 0.2998, 0.745], ["Nb", 0.7103, 0.3076, 0.6131], ["O", 0.6931, 0.4791, 0.8342], ["Nb", 0.6917, 0.6218, 0.7259], ["Nb", 0.3934, 0.2626, 0.859], ["O", 0.1351, 0.1188, 0.9929], ["Nb", 0.8371, 0.1778, 0.8369], ["O", 0.6006, 0.3406, 0.7599], ["Y", 0.9848, 0.4945, 0.77], ["O", 0.8852, 0.8672, 0.8095], ["O", 0.988, 0.9467, 0.4015], ["Nb", 0.1037, 0.2793, 0.8239], ["O", 0.5089, 0.7672, 0.9558], ["Nb", 0.0211, 0.758, 0.8252], ["O", 0.5445, 0.3669, 0.6335], ["O", 0.194, 0.8448, 0.5381], ["O", 0.5934, 0.8261, 0.8443], ["Nb", 0.8475, 0.333, 0.9314], ["Y", 0.5193, 0.7981, 0.7857], ["Y", 0.6525, 0.6764, 0.9267], ["O", 0.1894, 0.7496, 0.4032], ["Nb", 0.2602, 0.9727, 0.8457], ["O", 0.5548, 0.1969, 0.9745], ["O", 0.7127, 0.9989, 0.5556], ["O", 0.8816, 0.8627, 0.9928], ["O", 0.5618, 0.1117, 0.6106], ["O", 0.1693, 0.1995, 0.7192], ["O", 0.6228, 0.619, 0.3791], ["O", 0.4008, 0.1856, 0.7603], ["O", 0.9193, 0.5984, 0.8269], ["O", 0.7304, 0.6992, 0.6767], ["O", 0.1869, 0.9338, 0.9595], ["O", 0.3538, 0.7438, 0.7529], ["Nb", 0.5087, 0.1314, 0.9296], ["O", 0.4948, 0.4216, 0.3994], ["O", 0.5934, 0.0004, 0.9041], ["O", 0.1751, 0.9776, 0.8887], ["O", 0.5633, 0.1833, 0.7084], ["O", 0.2299, 0.5908, 0.8965], ["O", 0.3744, 0.8822, 0.3776], ["O", 0.988, 0.2508, 0.9581], ["O", 0.7834, 0.8245, 0.9123], ["O", 0.3561, 0.4503, 0.7678], ["O", 0.6664, 0.5957, 0.9781], ["O", 0.9778, 0.0219, 0.7554], ["O", 0.0013, 0.1305, 0.8314], ["O", 0.4388, 0.105, 0.5366], ["Nb", 0.7236, 0.116, 0.6915], ["O", 0.5949, 0.5048, 0.6981], ["Nb", 0.1033, 0.9363, 0.512], ["O", 0.3622, 0.882, 0.0003], ["O", 0.3248, 0.2532, 0.3964], ["O", 0.0271, 0.762, 0.8726], ["O", 0.9104, 0.8672, 0.7009], ["O", 0.2783, 0.3008, 0.5153], ["Nb", 0.8077, 0.842, 0.6642], ["Nb", 0.3433, 0.173, 0.4974], ["Nb", 0.5824, 0.1189, 0.5643], ["O", 0.799, 0.4352, 0.6105], ["O", 0.3817, 0.3606, 0.9923], ["O", 0.4619, 0.2248, 0.4607], ["O", 0.7456, 0.2039, 0.9288], ["O", 0.724, 0.0028, 0.964], ["O", 0.9842, 0.0085, 0.5504], ["O", 0.5045, 0.2477, 0.8219], ["Nb", 0.5615, 0.9861, 0.8474], ["O", 0.8328, 0.2973, 0.8739], ["O", 0.2398, 0.2764, 0.9055], ["O", 0.9363, 0.3606, 0.8184], ["O", 0.1415, 0.8926, 0.8183], ["Y", 0.9997, 0.7612, 0.4223], ["Y", 0.1392, 0.1078, 0.9319], ["Y", 0.1552, 0.7907, 0.919], ["O", 0.981, 0.7289, 0.7629], ["O", 0.4156, 0.0705, 0.8697], ["O", 0.5899, 0.02, 0.7967], ["O", 0.3122, 0.7986, 0.8719]]}, "structure_after_r2scan": {"lattice_angstrom": [[10.88, 0.0, 0.0], [0.0, 10.88, 0.0], [0.0, 0.0, 37.424]], "sites_fractional": [["Si", 0.027, 0.019, 0.3653], ["Si", 0.2336, 0.2226, 0.3601], ["Si", 0.9677, 0.4874, 0.3682], ["Si", 0.2638, 0.782, 0.3665], ["Si", 0.4693, 0.9878, 0.3611], ["Si", 0.7599, 0.2806, 0.3647], ["Si", 0.5265, 0.5142, 0.3639], ["Si", 0.7327, 0.7218, 0.3675], ["Si", 0.1198, 0.3803, 0.3309], ["Si", 0.3689, 0.1208, 0.3213], ["Si", 0.1255, 0.878, 0.3256], ["Si", 0.3718, 0.6269, 0.3314], ["Si", 0.627, 0.3795, 0.3239], ["Si", 0.8726, 0.1267, 0.3311], ["Si", 0.6264, 0.8738, 0.3309], ["Si", 0.8705, 0.6232, 0.3265], ["Si", 0.9985, 0.251, 0.2932], ["Si", 0.2453, 0.9953, 0.2881], ["Si", 0.9988, 0.749, 0.2915], ["Si", 0.2491, 0.501, 0.2934], ["Si", 0.5005, 0.2506, 0.29], ["Si", 0.75, 0.9999, 0.2933], ["Si", 0.4996, 0.7494, 0.2933], ["Si", 0.752, 0.5021, 0.2892], ["Si", 0.125, 0.125, 0.2544], ["Si", 0.375, 0.375, 0.2544], ["Si", 0.125, 0.625, 0.2544], ["Si", 0.375, 0.875, 0.2544], ["Si", 0.625, 0.125, 0.2544], ["Si", 0.875, 0.375, 0.2544], ["Si", 0.625, 0.625, 0.2544], ["Si", 0.875, 0.875, 0.2544], ["Si", 0.0, 0.0, 0.218], ["Si", 0.25, 0.25, 0.218], ["Si", 0.0, 0.5, 0.218], ["Si", 0.25, 0.75, 0.218], ["Si", 0.5, 0.0, 0.218], ["Si", 0.75, 0.25, 0.218], ["Si", 0.5, 0.5, 0.218], ["Si", 0.75, 0.75, 0.218], ["Si", 0.125, 0.375, 0.1817], ["Si", 0.375, 0.125, 0.1817], ["Si", 0.125, 0.875, 0.1817], ["Si", 0.375, 0.625, 0.1817], ["Si", 0.625, 0.375, 0.1817], ["Si", 0.875, 0.125, 0.1817], ["Si", 0.625, 0.875, 0.1817], ["Si", 0.875, 0.625, 0.1817], ["Si", 0.0, 0.25, 0.1454], ["Si", 0.25, 0.0, 0.1454], ["Si", 0.0, 0.75, 0.1454], ["Si", 0.25, 0.5, 0.1454], ["Si", 0.5, 0.25, 0.1454], ["Si", 0.75, 0.0, 0.1454], ["Si", 0.5, 0.75, 0.1454], ["Si", 0.75, 0.5, 0.1454], ["Si", 0.125, 0.125, 0.109], ["Si", 0.375, 0.375, 0.109], ["Si", 0.125, 0.625, 0.109], ["Si", 0.375, 0.875, 0.109], ["Si", 0.625, 0.125, 0.109], ["Si", 0.875, 0.375, 0.109], ["Si", 0.625, 0.625, 0.109], ["Si", 0.875, 0.875, 0.109], ["Si", 1.0, 0.0007, 0.0735], ["Si", 0.2508, 0.2471, 0.073], ["Si", 0.002, 0.4999, 0.0728], ["Si", 0.2522, 0.7451, 0.0718], ["Si", 0.5016, 0.0004, 0.0721], ["Si", 0.7518, 0.2483, 0.0726], ["Si", 0.4976, 0.5047, 0.0725], ["Si", 0.7525, 0.7464, 0.0719], ["Si", 0.127, 0.3754, 0.0369], ["Si", 0.3674, 0.1171, 0.0358], ["Si", 0.1206, 0.8708, 0.0387], ["Si", 0.3799, 0.628, 0.0318], ["Si", 0.6252, 0.3768, 0.039], ["Si", 0.8791, 0.1259, 0.0355], ["Si", 0.6263, 0.8726, 0.0357], ["Si", 0.8833, 0.6228, 0.0354], ["Si", 0.0295, 0.2289, 0.0008], ["Si", 0.2438, 0.9807, 0.0], ["Si", 0.993, 0.7645, 0.9985], ["Si", 0.2764, 0.468, 0.0006], ["Si", 0.4813, 0.2668, 0.0062], ["Si", 0.7828, 0.9698, 0.003], ["Si", 0.4772, 0.7873, 0.9965], ["Si", 0.7426, 0.5069, 0.0028], ["O", 0.4158, 0.9463, 0.8175], ["O", 0.8496, 0.5792, 0.7347], ["O", 0.3628, 0.1016, 0.9389], ["O", 0.7331, 0.3269, 0.6577], ["O", 0.9499, 0.0759, 0.9074], ["O", 0.8302, 0.1817, 0.5994], ["Nb", 0.1881, 0.4506, 0.9126], ["O", 0.6956, 0.135, 0.7344], ["O", 0.1919, 0.3354, 0.7785], ["Nb", 0.013, 0.2104, 0.7277], ["Nb", 0.5461, 0.3951, 0.6714], ["O", 0.1758, 0.5637, 0.7401], ["Nb", 0.7957, 0.0091, 0.9157], ["O", 0.807, 0.7594, 0.4019], ["O", 0.2201, 0.3996, 0.8544], ["O", 0.0036, 0.5645, 0.4021], ["Nb", 0.3153, 0.34, 0.7361], ["O", 0.5388, 0.6514, 0.8887], ["O", 0.6096, 0.6457, 0.7638], ["O", 0.4985, 0.2932, 0.899], ["Nb", 0.8637, 0.5056, 0.8558], ["O", 0.7443, 0.8343, 0.7475], ["O", 0.2116, 0.4929, 0.9608], ["Nb", 0.2893, 0.6374, 0.7703], ["O", 0.0263, 0.8424, 0.4766], ["O", 0.6331, 0.2699, 0.5614], ["O", 0.7688, 0.2248, 0.804], ["O", 0.757, 0.0543, 0.8601], ["O", 0.711, 0.0124, 0.6658], ["Nb", 0.3981, 0.662, 0.8654], ["O", 0.0562, 0.7245, 0.9612], ["O", 0.5012, 0.0812, 0.3941], ["O", 0.8152, 0.4207, 0.9724], ["O", 0.1305, 0.1255, 0.3742], ["O", 0.3871, 0.4086, 0.6932], ["Nb", 0.9033, 0.8984, 0.7582], ["O", 0.0225, 0.4438, 0.9041], ["O", 0.1633, 0.6614, 0.8066], ["O", 0.4273, 0.6674, 0.8136], ["O", 0.2608, 0.1798, 0.836], ["O", 0.1994, 0.0734, 0.4864], ["Y", 0.5486, 0.4896, 0.8026], ["O", 0.67, 0.2501, 0.3987], ["Nb", 0.8549, 0.0288, 0.5798], ["Nb", 0.4932, 0.2503, 0.41], ["O", 0.8024, 0.5251, 0.9031], ["O", 0.4307, 0.4701, 0.8527], ["O", 0.9061, 0.1898, 0.6896], ["Nb", 0.6039, 0.2126, 0.7741], ["O", 0.8667, 0.3777, 0.3766], ["O", 0.8834, 0.9081, 0.6164], ["O", 0.9608, 0.3452, 0.7499], ["Nb", 0.7151, 0.3398, 0.6044], ["O", 0.7256, 0.4934, 0.8314], ["Nb", 0.7087, 0.6486, 0.7231], ["Nb", 0.3958, 0.2994, 0.8581], ["O", 0.1383, 0.1303, 0.9916], ["Nb", 0.8577, 0.1811, 0.8417], ["O", 0.6324, 0.3699, 0.7615], ["Y", 0.0039, 0.5424, 0.7711], ["O", 0.9082, 0.9046, 0.8093], ["O", 0.9885, 0.9461, 0.3997], ["Nb", 0.1283, 0.3053, 0.8224], ["O", 0.5172, 0.7777, 0.9553], ["Nb", 0.0386, 0.7898, 0.8252], ["O", 0.5483, 0.4054, 0.6224], ["O", 0.1887, 0.8639, 0.5352], ["O", 0.6063, 0.8366, 0.8418], ["Nb", 0.8622, 0.3502, 0.9298], ["Y", 0.535, 0.8288, 0.7837], ["Y", 0.6737, 0.6964, 0.9302], ["O", 0.1884, 0.749, 0.4011], ["Nb", 0.2787, 0.9974, 0.8466], ["O", 0.5571, 0.2086, 0.972], ["O", 0.7021, 0.9999, 0.5595], ["O", 0.8813, 0.8642, 0.99], ["O", 0.517, 0.1059, 0.6084], ["O", 0.1799, 0.2454, 0.715], ["O", 0.6245, 0.6196, 0.376], ["O", 0.4237, 0.2275, 0.7515], ["O", 0.9255, 0.6405, 0.826], ["O", 0.737, 0.7441, 0.6773], ["O", 0.1912, 0.9478, 0.9588], ["O", 0.3685, 0.7682, 0.7512], ["Nb", 0.5113, 0.1465, 0.9271], ["O", 0.4945, 0.4252, 0.3979], ["O", 0.606, 0.0127, 0.9047], ["O", 0.1898, 0.9912, 0.8885], ["O", 0.5557, 0.2327, 0.6878], ["O", 0.261, 0.6052, 0.8962], ["O", 0.3728, 0.8835, 0.3748], ["O", 0.9972, 0.2681, 0.9572], ["O", 0.8043, 0.8448, 0.9121], ["O", 0.3821, 0.4823, 0.7662], ["O", 0.6664, 0.6014, 0.979], ["O", 0.979, 0.0627, 0.7534], ["O", 0.0231, 0.1624, 0.8283], ["O", 0.4312, 0.0991, 0.531], ["Nb", 0.7237, 0.1718, 0.6866], ["O", 0.6235, 0.5294, 0.6952], ["Nb", 0.0934, 0.9481, 0.5083], ["O", 0.3634, 0.8827, 0.9979], ["O", 0.3258, 0.2565, 0.3932], ["O", 0.0519, 0.785, 0.8723], ["O", 0.9313, 0.9049, 0.6997], ["O", 0.2795, 0.3079, 0.5134], ["Nb", 0.8233, 0.8824, 0.6645], ["Nb", 0.3359, 0.1775, 0.4947], ["Nb", 0.5619, 0.115, 0.5644], ["O", 0.7975, 0.4645, 0.5919], ["O", 0.3823, 0.3669, 0.9897], ["O", 0.4569, 0.2276, 0.4582], ["O", 0.7536, 0.2286, 0.9251], ["O", 0.7429, 0.0261, 0.9639], ["O", 0.9694, 0.0203, 0.544], ["O", 0.5037, 0.2778, 0.819], ["Nb", 0.5757, 0.9966, 0.8485], ["O", 0.8596, 0.3219, 0.8711], ["O", 0.2488, 0.2934, 0.9109], ["O", 0.9916, 0.4178, 0.822], ["O", 0.1627, 0.9172, 0.8171], ["Y", 0.9995, 0.7609, 0.4213], ["Y", 0.1461, 0.1216, 0.9318], ["Y", 0.1764, 0.8018, 0.9204], ["O", 0.0056, 0.768, 0.7617], ["O", 0.4349, 0.0932, 0.8688], ["O", 0.6126, 0.0422, 0.8], ["O", 0.3381, 0.8212, 0.8723]]}, "definitions": "The barrier for holes is the channel's valence edge less the insulator's, and that for electrons is the insulator's conduction edge less the channel's. By our own rule, the glass's valence edge passes over one filled level for every 20 anions, which in oxides usually puts it 0.2 to 0.7 eV under the highest, and with nitrogen can put it further. Its conduction edge passes over up to as many empty levels that are spread over fewer than ten atoms.", "notes_on_the_results": {"why_null": "Most of this design's stacks have no gap, so charge can cross their interfaces and pin the line-up. The mean barriers are left null, as are those of each stack with no gap."}, "run_times": ["r²SCAN and HSE06 on the channel's crystal in our DFT code (8 atoms): 26 s on 16 vCPUs (Intel Xeon).", "melt, quench and vibrations of the glass with PET-MAD, 6 runs (99 atoms): 2,454 to 2,585 s each on 4 vCPUs (AMD EPYC).", "r²SCAN relaxation of the glass in our DFT code, 6 runs (99 atoms): 217 to 1,347 s each on 16 vCPUs (AMD EPYC, Intel Xeon).", "levels of the glass in our DFT code, once with HSE06 and twice with dielectric-dependent PBE0, 6 runs (99 atoms): 314 to 1,065 s each on 16 vCPUs (AMD EPYC, Intel Xeon).", "melt and quench of the insulator on the channel with PET-MAD, 10 runs (216 atoms): 656 to 1,357 s each on 16 vCPUs (AMD EPYC, Intel Xeon).", "r²SCAN relaxation of the stack in our DFT code, 10 runs (216 atoms): 137 to 649 s each on 16 vCPUs (AMD EPYC, Intel Xeon)."]}